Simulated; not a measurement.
{"property": "capture of carriers at a defect's level", "host": "wurtzite AlN", "formula": "AlN", "space_group": "P6_3mc", "defect": "Ge on a site of Al next to Zr on a site of Al", "symbol": "Ge_Al–Zr_Al", "level": "(-1/-2)", "series": ["Capture at the levels of Ge_Al–Zr_Al in wurtzite AlN", "Capture at the (-1/-2) level of Ge_Al in wurtzite AlN, alone and with a neighbouring defect", "Capture at the (-1/-2) level of Zr_Al in wurtzite AlN, alone and with a neighbouring defect"], "method": "Every value is calculated by DFT, and not measured, in our plane-wave PAW DFT code. Each is under its method's name: the screened hybrid HSE06; DD-r²SCAN, which is r²SCAN with a share of 1/ε∞ = 0.236 of unscreened exact exchange; the middle-range hybrid HISS; or plain r²SCAN, whose gap is too narrow. The cell has 160 sites, on r²SCAN's lattice, with one mean-value k-point and smooth cutoffs centred on 480 eV (HSE06 and HISS) and 510 eV (DD-r²SCAN and r²SCAN). Each charge's start came from a search of many sites, shapes and spins in r²SCAN and HSE06, on an earlier build. HSE06 relaxed those starts. To find two states that a downhill path joins, one charge's structure is then given the other charge and relaxed. Each method relaxed both states at those spins, and followed each along the line through the minima, with closed shells kept unpolarised. Lower electronic states were searched for at both minima's structures, and not at the other points. The points take a looser SCF tolerance than the default, which moved a test's energy by under 0.2 meV. Where the carrier leaves its orbital on the defect, the difference of the two curves is extended as a straight line. Levels have Kumagai and Oba's correction (Phys. Rev. B 89, 195205), and count from that method's own band edges. The ions beyond the cell are added, as a second vibration that a point charge displaces, to the relaxation energies, Huang–Rhys factors, light, barriers and cross-sections. Cross-sections follow Alkauskas, Yan and Van de Walle (Phys. Rev. B 90, 075202), on each method's anharmonic curves. All take HSE06's electron–phonon coupling with the bands within 26 meV of the edge, uncorrected for the cell's charge, and a point charge's Sommerfeld factor at HSE06's harmonic mean mass. That analysis is by our own code. There is no spin–orbit coupling, dispersion term, vibrational entropy or narrowing of the gap by vibrations.", "lab_check": {"result": "This kind missed most of the marks that were set before it was compared with measurements. Only its levels passed. The figures are HSE06's, mostly for Si, Ge and GaN, and no gate oxide or silicon nitride was checked.", "levels": "Passed in HSE06 and DD-r²SCAN, and missed in the other two. 55 of 57 were found, and missed by 0.13 eV on average (10% of the gap), and by up to 0.67. DD-r²SCAN's missed by 0.13, HISS's by 0.18 and r²SCAN's by 0.28. Differences within a host missed by 0.14 eV, which is 90% of their mean size, though those over 0.2 eV had the right sign in 93% of pairs. The only three in oxides (Ga₂O₃ and ZnO) were all about 0.4 eV too shallow (34 to 71% of their depth). HSE06's gaps of GaN and AlN are 8% too narrow, and the other hybrids' 5 to 16% too wide. Oxides' gaps may be further off.", "relaxation_energies": "Missed. 20 were too large by 0.17 eV on average (53% of the measured mean), as an offset and not a factor, and the other hybrids' were larger still. In GaN about 0.07 eV of that comes from how the measured ones are defined. Changes within a host were good to 28%, and those over 0.1 eV had the right sign in 96% of pairs. Ten phonon energies were 37% too low, largely as they leave out the ions beyond the cell.", "light": "Missed. All 16 energies were too low, by 0.45 eV on average (17%; DD-r²SCAN's missed by 12% and HISS's by 11%) and by up to 1.3 in ZnO, though changes over 0.2 eV within a host all had the right sign. Ten widths in GaN were within 11% on average, but their order was unreliable.", "cross_sections": "Missed badly. 30 of 44 got a value. The 16 that release under three times their relaxation energy were off by a median factor of 10, and by up to 10⁵. The other 14 were off by a median factor of about 6,000, and by up to 10¹⁰ or more, nearly all too low, as were all 7 at attractive centres.", "barriers": "Missed. The cross-sections' own had a value for only 11, which missed by 0.02 eV on average, or as much as their size. Of the 16 classical barriers on the curves, 8 were under 0.1 eV, and the rest were 0.12 to 2.3 eV. So a high barrier or a small cross-section here doesn't show that the real capture is slow."}, "known_error": "A random sample, of 69 levels of 25 defects, was repeated in HSE06 in a cell about twice as large, at one k-point. In gaps over 2 eV the levels moved by 0.3% of the gap on average, the relaxation energies by 1.5% of their mean and the barriers by 5% of theirs. In narrower gaps those were 1.3%, 7% and 27%, the last mostly in a few cases. Cross-sections typically moved under twofold, but at worst by over 10⁵ (in Ge). By the later, fuller set of those repeats, about one in nine distances between the minima, and one in seven Huang–Rhys factors, moved by 10% or more. Searching 26 crossings in all coordinates changed their barriers by about 20% of their mean, and lowered 5 by over 0.1 eV. In a small cell, VASP's HSE06 repeated 172 sums of the two relaxation energies to 0.3% of their mean in the wider gaps, and to 0.5% in the narrower. In one more it ended in another electronic state, and was 55% higher. A barrier that rests on an extended curve is rough. Searching 61 defects again, with three times the random moves, found a lower state at 7 of their 183 stable charges (4%).", "definitions": "Q is the mass-weighted distance along the straight line from the higher charge's minimum (x = 0) to the lower's (x = 1). A charge's relaxation energy is its energy at the other's structure above its own minimum. Its phonon energy is from the cell's curvature along Q about that minimum, and its Huang–Rhys factor counts the phonons in its relaxation. A barrier on the curves is the least classical energy at which the two states meet, with the carrier at its band's edge. Tunnelling or a crossing off the line can make a real activation energy far lower, and a repulsive centre's field adds to it. Marcus's is (released − λ)²/4λ, for the mean relaxation energy λ, where the two are within twofold. A capture is inverted if it releases more than the final charge's relaxation energy. Light's energies are vertical ones, between the level and that band's edge. They're given where they lie in the gap and both charges keep the carrier on the defect, and don't show that it glows. A width is at half height, for a Gaussian. It takes one vibration along the line for all those in the cell, and so is narrower than they would give wherever soft and stiff ones both take part. A cross-section is for direct capture by many phonons alone, into one final structure, and is the coefficient over √(3kT/m), with the density-of-states mass. It leaves out capture through excited or hydrogen-like states, other vibrations, Auger capture and light, so a real one can be far larger. The carrier is taken to be in its band, though many oxides trap holes by themselves. A host's atom between the sites, with an empty site beside it, has sometimes just swung aside by about 1 Å, with its bonds whole. A small v is a vacancy.", "band_gap_eV": {"HSE06": 5.59, "DD-r²SCAN": 6.65, "HISS": 6.62, "r²SCAN": 4.91}, "level_above_valence_band_eV": {"HSE06": 5.27, "DD-r²SCAN": 5.87, "HISS": 5.9, "r²SCAN": 4.72}, "distance_between_the_minima_u½Å": {"HSE06": 1.13, "DD-r²SCAN": 1.16, "HISS": 1.17, "r²SCAN": 1.15}, "longest_move_of_an_atom_Å": {"HSE06": 0.08, "DD-r²SCAN": 0.08, "HISS": 0.08, "r²SCAN": 0.08}, "part_of_each_relaxation_energy_from_ions_beyond_the_cell_eV": 0.2, "states": [{"charge": -1, "net_spin_μB": 1, "structure_in_HSE06": "One Ge lies on a 4-fold site of Al, with 3 N at 1.98 to 2.00 Å and 1 Zr at 2.60 Å. One Zr lies 0.35 Å from a 4-fold site of Al, with 5 N at 2.01 to 2.95 Å and 1 Ge at 2.60 Å. Those two atoms are 2.60 Å apart. Of the host's other atoms, these have drawn together: Al–N from 3.08 to 1.97 Å.", "relaxation_energy_eV": {"HSE06": 0.69, "DD-r²SCAN": 0.73, "HISS": 0.75, "r²SCAN": 0.69}, "phonon_energy_meV": {"HSE06": 56, "DD-r²SCAN": 57, "HISS": 58, "r²SCAN": 55}, "Huang_Rhys_factor": {"HSE06": 11.0, "DD-r²SCAN": 11.0, "HISS": 11.0, "r²SCAN": 11.0}}, {"charge": -2, "net_spin_μB": 0, "structure_in_HSE06": "One N lies between the sites, with 3 Al at 1.78 to 1.95 Å and 1 Zr at 2.01 Å. One Ge lies on a 4-fold site of Al, with 3 N at 2.02 to 2.07 Å and 1 Zr at 2.48 Å. One Zr lies 0.39 Å from a 4-fold site of Al, with 5 N at 2.01 to 2.93 Å and 1 Ge at 2.48 Å. A 4-fold site of N is empty, 1.00 Å from the N, 1.79 Å from the Ge and 1.59 Å from the Zr.", "relaxation_energy_eV": {"HSE06": 0.66, "DD-r²SCAN": 0.7, "HISS": 0.72, "r²SCAN": 0.65}, "phonon_energy_meV": {"HSE06": 56, "DD-r²SCAN": 57, "HISS": 57, "r²SCAN": 55}, "Huang_Rhys_factor": {"HSE06": 10.0, "DD-r²SCAN": 11.0, "HISS": 11.0, "r²SCAN": 10.0}}], "electron_capture": {"reaction": "Ge_Al–Zr_Al(-1) + e⁻ → Ge_Al–Zr_Al(-2)", "centre": "repulsive", "energy_released_eV": {"HSE06": 0.32, "DD-r²SCAN": 0.77, "HISS": 0.72, "r²SCAN": 0.19}, "barrier_on_the_curves_eV": {"HSE06": 0.05, "DD-r²SCAN": 0.0, "HISS": 0.0, "r²SCAN": 0.09}, "Marcus's_barrier_eV": {"HSE06": 0.05, "DD-r²SCAN": 0.0, "HISS": 0.0, "r²SCAN": 0.09}, "emitted_light_eV": {"DD-r²SCAN": 0.07}, "absorbed_light_that_frees_the_carrier_eV": {"HSE06": 1.01, "DD-r²SCAN": 1.51, "HISS": 1.47, "r²SCAN": 0.87}, "doubts_on_the_cross_section": "With the coupling at Ge_Al–Zr_Al(-1) instead, HSE06 gives 1.1e-20 cm².", "direct_multiphonon_cross_section_at_300_K_cm²": {"HSE06": 6.4e-22, "DD-r²SCAN": 3e-21, "HISS": 3e-21, "r²SCAN": 1.5e-22}, "its_range_among_the_hybrids_in_decades": 0.7, "in_HSE06": {"coupling_eV_per_u½Å": 0.0005, "coupling_taken_at": "Ge_Al–Zr_Al(-2)", "Sommerfeld_factor_at_300_K": 0.0077, "coefficient_at_300_K_cm³_per_s": 1.4e-14, "cross_section_cm²": {"150 K": 1.5e-22, "450 K": 1.3e-21}, "its_activation_energy_near_300_K_eV": 0.05}}, "hole_capture": {"reaction": "Ge_Al–Zr_Al(-2) + h⁺ → Ge_Al–Zr_Al(-1)", "centre": "attractive", "energy_released_eV": {"HSE06": 5.27, "DD-r²SCAN": 5.87, "HISS": 5.9, "r²SCAN": 4.72}, "barrier_on_the_curves_eV": {"HSE06": "over 2.5", "DD-r²SCAN": "over 2.5", "HISS": "over 2.5", "r²SCAN": "over 2.5"}, "Marcus's_barrier_eV": {"HSE06": "over 2.5", "DD-r²SCAN": "over 2.5", "HISS": "over 2.5", "r²SCAN": "over 2.5"}, "emitted_light_eV": {"HSE06": 4.58, "DD-r²SCAN": 5.14, "HISS": 5.15, "r²SCAN": 4.03}, "its_width_at_0_K_eV": {"HSE06": 0.53, "DD-r²SCAN": 0.55, "HISS": 0.55, "r²SCAN": 0.53}, "absorbed_light_that_frees_the_carrier_eV": {"DD-r²SCAN": 6.57, "HISS": 6.61}, "doubts_on_the_cross_section": "In HSE06 the capture releases over three times its relaxation energy, where one vibration gives far too little, and other routes usually take over. The coupling along the line is very weak, as it is where symmetry forbids it, so other vibrations, or a band just past the edge, may carry the capture. An attractive centre often captures much faster through its hydrogen-like states.", "direct_multiphonon_cross_section_at_300_K_cm²": {"HSE06": "under 1e-24", "DD-r²SCAN": "under 1e-24", "HISS": "under 1e-24", "r²SCAN": "under 1e-24"}, "in_HSE06": {"coupling_eV_per_u½Å": 0.0035, "coupling_taken_at": "Ge_Al–Zr_Al(-1)", "Sommerfeld_factor_at_300_K": 32.0}}, "agreement_between_methods": {"the_level_lies": {"in the gap's upper half": "HSE06, DD-r²SCAN, HISS and r²SCAN"}, "the_lower_barrier_on_the_curves_is": {"the electron's": "HSE06, DD-r²SCAN, HISS and r²SCAN"}, "the_electron's_capture_is": {"not inverted": "HSE06 and r²SCAN", "inverted": "DD-r²SCAN and HISS"}, "the_hole's_capture_is": {"inverted": "HSE06, DD-r²SCAN, HISS and r²SCAN"}, "range_of_λ_among_the_hybrids_as_percent_of_its_mean": 7}, "atoms_in_HSE06": {"orbital_that_takes_the_carrier": "By Löwdin's projections at x = 0.5 and one k-point, which can make like atoms differ, it has 49% on Zr1 (mostly d) and 13% on Ge1 (mostly p), and 2% on the half of the atoms that is furthest from the defect.", "bonds_and_near_distances_that_change_most_Å_from_-1_to_-2": ["Ge1–Zr1 2.602 → 2.481", "N2–Ge1 1.978 → 2.065", "N1–Ge1 1.976 → 2.061", "N7–Zr1 2.285 → 2.353", "Al2–N9 1.900 → 1.936", "Al1–N8 1.902 → 1.937"], "columns": "atom | place at x = 0, in Å from the defect's middle | move to x = 1, in Å | moments at x = 0 and 1, in μB | Bader charges likewise", "nearest_atoms": ["Ge1 | -0.63 0.37 -1.08 | 0.05 -0.03 0.05 | 0.12 0.00 | 0.95 0.62", "Zr1 | 0.63 -0.37 1.08 | -0.01 0.01 -0.05 | 0.47 0.00 | 2.01 1.83", "N1 | -2.28 -0.46 -1.79 | -0.04 0.01 -0.03 | 0.02 0.00 | -2.26 -2.30", "N2 | -0.75 2.21 -1.79 | -0.03 0.03 -0.02 | 0.02 0.00 | -2.26 -2.30", "N3 | 0.96 -0.56 -1.85 | 0.04 -0.02 -0.02 | 0.03 0.00 | -2.28 -2.31", "N4 | -1.02 0.60 1.69 | 0.00 0.00 0.01 | 0.01 0.00 | -2.27 -2.29", "N5 | 2.53 0.52 0.70 | 0.04 0.00 0.02 | 0.03 0.00 | -2.35 -2.38", "N6 | 0.82 -2.46 0.69 | 0.02 -0.03 0.01 | 0.03 0.00 | -2.35 -2.38", "N7 | 0.85 -0.49 3.35 | 0.00 0.00 0.02 | 0.01 0.00 | -2.36 -2.38", "Al1 | 0.80 3.07 -1.11 | -0.02 -0.05 0.02 | 0.02 0.00 | 2.48 2.48", "Al2 | -2.25 -2.23 -1.11 | 0.03 0.04 0.01 | 0.02 0.00 | 2.48 2.48", "N8 | 0.81 4.88 -1.70 | 0.00 -0.01 0.01 | 0.00 0.00 | -2.48 -2.48", "N9 | -3.82 -3.14 -1.71 | 0.01 0.01 0.01 | 0.00 0.00 | -2.48 -2.48"]}, "curves_in_HSE06": {"columns": "x | Q in u½Å | the cell's energy in eV above its own minimum, of Ge_Al–Zr_Al(-1) | of Ge_Al–Zr_Al(-2). Brackets mark a point that the curve leaves out, as one charge's electrons are changing their state there or before it, and a dash one that wasn't obtained.", "points": ["-2.33 | -2.64 | 2.597 | (4.349)", "-1.71 | -1.93 | 1.398 | (3.083)", "-1.11 | -1.26 | 0.598 | 1.963", "-0.53 | -0.61 | 0.139 | 1.067", "0.00 | 0.00 | 0.000 | 0.464", "0.25 | 0.28 | 0.031 | 0.264", "0.50 | 0.57 | 0.123 | 0.118", "0.75 | 0.85 | 0.277 | 0.030", "1.00 | 1.13 | 0.494 | 0.000", "1.54 | 1.75 | 1.184 | 0.145", "2.10 | 2.38 | 2.213 | 0.608", "2.66 | 3.02 | 3.574 | 1.408", "3.24 | 3.67 | 5.335 | 2.609"]}, "host_crystal": {"primitive_cell_Å": ["3.1071 0.0000 0.0000", "-1.5536 2.6908 0.0000", "0.0000 0.0000 4.9789"], "supercell_matrix": [[-4, 0, 0], [1, -2, 2], [2, 5, 0]], "nearest_image_Å": 12.4, "means_over_directions_in_r²SCAN": {"optical_permittivity": 4.24, "static_permittivity": 8.23, "mean_longitudinal_optical_phonon_meV": 113}, "masses_of_one_band_and_valley_in_HSE06": {"electron": {"density_of_states": 0.3, "harmonic_mean": 0.3}, "hole": {"density_of_states": 1.6, "harmonic_mean": 0.64}}}, "run_times": ["HSE06 relaxation and search for lower electronic states in our DFT code, 3 runs (160 atoms): 23 to 33 s each on one H100.", "HSE06 in our DFT code: both charges' relaxations, the points of both curves, and the searches for lower electronic states (160 atoms): 168 s on one H100.", "HSE06 relaxation of the perfect supercell, and band edges in the primitive cell, in our DFT code (160 atoms): 16 s on one H200.", "HSE06 electron–phonon couplings with the band edges in our DFT code (160 atoms): 80 s on one H100.", "DD-r²SCAN in our DFT code: both charges' relaxations, the points of both curves, and the searches for lower electronic states (160 atoms): 159 s on one H100.", "DD-r²SCAN relaxation of the perfect supercell, and band edges in the primitive cell, in our DFT code (160 atoms): 17 s on one H200.", "HISS in our DFT code: both charges' relaxations, the points of both curves, and the searches for lower electronic states (160 atoms): 231 s on one H100.", "HISS relaxation of the perfect supercell, and band edges in the primitive cell, in our DFT code (160 atoms): 34 s on one H200.", "r²SCAN in our DFT code: both charges' relaxations, the points of both curves, and the searches for lower electronic states (160 atoms): 443 s on 32 vCPUs (Intel Xeon 6975P-C).", "r²SCAN relaxation of the perfect supercell, and band edges in the primitive cell, in our DFT code (160 atoms): 12 s on one H200."]}